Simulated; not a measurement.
{"formula": "AgSnF6", "space_group": "P-1", "property": "quasiparticle band gap", "method": {"name": "G₀W₀ from r²SCAN, without phonons or spin–orbit coupling", "program": "VASP 6.6.1", "known_error": "We have no test on such magnets, and in our tests on 16 magnetic insulators of 3d metals, G₀W₀ from r²SCAN missed the measured gap, mostly an optical one, by 0.35 eV on average and by 1.1 at worst, and was usually too narrow."}, "notes": ["Whether the gap is direct is judged in the zone of the magnetic cell, which is twice as large as the crystal's primitive cell and folds its bands.", "VASP gives the quasiparticle levels, in the ground state's magnetic order, and our own scripts extrapolate them in k-points and basis and interpolate them between k-points.", "The remaining notes are on the crystal's structure and ground state.", "r²SCAN can choose the wrong magnetic order, or give one to a crystal that really has none."], "values": {"band_gap_eV": 3.8, "gap_type": "indirect, but nearly direct", "least_direct_gap_eV": 3.9, "numerical_error_eV": 0.22, "band_gap_with_spin_orbit_eV": null, "band_gap_in_r²SCAN_eV": 1.03, "quasiparticle_weight_at_valence_top": 0.73, "quasiparticle_weight_at_conduction_bottom": 0.71}, "structure": {"cell": {"a": 5.149, "b": 5.178, "c": 5.634, "alpha": 65.56, "beta": 88.92, "gamma": 60.87}, "sites": [["Ag", "1a", 0, 0, 0], ["Sn", "1f", 0.5, 0, 0.5], ["F", "2i", 0.1235, 0.1353, 0.2654], ["F", "2i", 0.2487, 0.1652, 0.7378], ["F", "2i", 0.4368, 0.4367, 0.2791]], "relaxed_in": "r²SCAN", "starting_structure": "a measured one from the Crystallography Open Database"}, "ground_state": {"method": "r²SCAN", "program": "our DFT code", "energy_above_hull_meV_per_atom": 0, "band_gap_eV": 1.01, "band_gap_with_spin_orbit_eV": 0.99, "magnetic_order": "antiferromagnetic"}, "notes_on_the_results": {"notes": ["By their charge within the atoms' spheres, the states at the top are 60% Ag d and 31% F p, and those at the bottom 63% Ag d and 28% F p. In these runs r²SCAN's own gap is 1.03 eV. The electrons' permittivity ε∞, in the RPA on r²SCAN's orbitals, is 2.6 on the finest mesh. The quasiparticles' weights Z are 0.73 at the top and 0.71 at the bottom.", "Convergence: meshes of 8 and 12 k-points, with the screening and the empty bands cut off at 100 eV, put the two edge states 3.81 eV apart. Extrapolating the mesh changes that by +0.05 eV, and extrapolating the basis by −0.06 eV. These steps are numerical, and only their sum is G₀W₀'s gap. The basis's effect was found on a coarse mesh, in the chemical cell with parallel spins, with cutoffs of up to 400 eV, and carried to these states by a fit on their orbitals. The gap's numerical error is about ±0.22 eV, mostly from the basis.", "With spin–orbit coupling and the spins along c, the gap is 3.80 eV. The shifts are those of like states in self-consistent r²SCAN+U, at the edges' k-points and others near them in energy. That run has a U of 4 eV, starts from the collinear filling of the d orbitals, and tries no other. These values with the coupling are unsure, since on Ag the coupling may be strong enough to reorder a shell or to bring another level to the gap, which such shifts would miss.", "Spin–orbit coupling on Ag could move the gap by tenths of an eV or more, either way. Spin–orbit coupling on Sn can narrow the gap by tenths of an eV or more where its p or d states form a band edge, above all a degenerate one."]}, "run_times": {"this_property": ["Our DFT code, r²SCAN single point with band energies (16 atoms, 168 k-points, bands at 4 k-points, spin-polarised): 16 s on 16 vCPUs (AMD EPYC)."]}}